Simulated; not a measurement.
{"subject": "Diffusion of one Mo adatom on Ta(110)", "series": ["Adatoms on Ta(110), in which the adatom changes", "Mo adatoms on metals' bcc (110) faces, in which the substrate's metal changes"], "substrate": "The cell has Ta₆₄ and one adatom, in 11.41 × 11.41 Å at 109°, and is 22.5 Å high. It was cut from the bcc crystal (a = 3.294 Å in r²SCAN+rVV10), with close-packed rows along x, and its lowest 32 atoms are held. The clean slab was relaxed in each semilocal method, also from one random shake, which found nothing lower by over 0.02 eV. No other reconstruction was tried, whatever the real face does.", "method": {"r²SCAN+rVV10": "Plane-wave PAW in the DFT code, with a cutoff of 450 eV (the middle of a smooth one), 3 × 3 k-points centred on Γ, Gaussian smearing of 0.15 eV extrapolated to zero, and a dipole correction. Spin is collinear, with a free moment. Each site and saddle is converged to 0.03 eV/Å on DFT's own forces, and each saddle's DFT curvature along its path is negative or nearly zero, unless a doubt says otherwise. Forces had an SCF tolerance of 1e-6 eV an atom, which is looser than the default. Each energy had the default, and the program's search for lower electronic states.", "PBEsol": "Converged in the same way at its own lattice constant (-0.4%), with a cutoff of 420 eV. Its points began at r²SCAN+rVV10's, and it had no search of its own for other sites or paths.", "RPBE": "Converged in the same way at its own lattice constant (+1.4%), with a cutoff of 420 eV. Its points began at r²SCAN+rVV10's, and it had no search of its own for other sites or paths.", "search": "The learned potential PET-MAD-S v1.6.0 and then PET-OMat-S v1.0.0, corrected to this case's 12 r²SCAN+rVV10 points, proposed the structures. From 6 unlike places it found 1 site and traced 2 paths between sites, and 1 exchange with one surface atom, of which DFT followed the lowest if it came within about 0.6 eV of the hops. Every energy here is DFT's, but which sites a saddle joins, and the stability of each point in other directions, rest on that corrected potential. An exchange that DFT didn't follow can still end far below the adatom's lowest site.", "left_out": "The energies have no zero-point or thermal part, and no spin–orbit coupling. The cell is neutral, and the surface has no defects but those named."}, "known_errors": ["Against 87 measured barriers on flat faces, mostly of metals, r²SCAN+rVV10's median error is 26% (0.08 eV), more often too high than too low, which misses our mark of 20%. Between cases that share an adatom or a substrate and differ by over 0.1 eV, it has the right order in 169 of 186 pairs, with a mean error of 47% of the mean difference. The measurements have errors too, and those of different laboratories sometimes differ severalfold. On the 67 that all three have, the median errors are 25% in r²SCAN+rVV10, 26% in PBEsol and 19% in RPBE.", "Against 26 measured adsorption energies of metal atoms, nearly all on metals, r²SCAN+rVV10's median error is 26% (0.53 eV; always guessing the measured median gives 15%), and it binds too strongly in 21. That misses our mark of 10%.", "A harder search from other starts, begun on another potential, was made for 24 random cases of this sort. It changed none of 31 barriers by over 0.03 eV, and 2 more had a value in only one of the searches. Rearranged structures are only met by chance, and it met one over 0.1 eV below the usual search's lowest in 1 of those cases. In one its lowest site was 1.6 eV (20%) higher.", "In 15 random cases on flat metals, two more layers with a finer k-mesh and more vacuum changed barriers by a mean of 0.01 eV (2% of their mean size) and at most 0.03 eV, and adsorption energies by a mean of 0.04 eV (1% or less of their mean size) and at most 0.14 eV. In 1 case the larger cell gave no barrier. In one more the two cells' lowest sites were unlike structures, 2.8 eV apart.", "In 11 random cases on flat metals, a wider cell changed barriers by a mean of 0.01 eV (3% of their mean size) and at most 0.07 eV, and adsorption energies by a mean of 0.04 eV (1% of their mean size) and at most 0.11 eV. In one more the two cells' lowest sites were unlike structures, 1.1 eV apart."], "meanings": "An adsorption energy is from the clean slab and the free atom, and is negative where the atom binds. A barrier for hopping is the highest saddle on the lowest route that was found from the adatom's lowest site to a copy of it, less that site's energy. A structure counts as rearranged, and not as a site, if an atom of the slab has left its place, or if the adatom lies over 2 Å below where it would touch the slab from above (by covalent radii).", "energies_eV": {"barrier for hopping, in the easiest direction": {"r²SCAN+rVV10": 0.618, "PBEsol": 0.62, "RPBE": 0.611}, "adsorption energy": {"r²SCAN+rVV10": -4.874, "PBEsol": -5.882, "RPBE": -4.724}}, "agreement_between_methods": ["The barrier for hopping spans 0.009 eV among these 3 methods, or 1% of their mean size.", "The adsorption energy spans 1.158 eV among these 3 methods, or 22% of their mean size.", "They agree on the sign of each energy that more than one of them gives."], "rates_per_second": {"about": "At 25, 100, 250 and 400 °C, for crossing one copy of that saddle from the site that its barrier counts from, by transition-state theory with no tunnelling or recrossing. Every method takes r²SCAN+rVV10's prefactors, which treat the adatom alone, on a held slab, as a quantum harmonic oscillator. The prefactors haven't been checked against measurements, and an error of 0.1 eV in a barrier changes a rate 49-fold at 25 °C and 5.6-fold at 400 °C.", "hopping, in the easiest direction": {"prefactor": "2.9e12, 2.9e12, 2.9e12, 2.9e12 (from vibrations of 2.4, 3.9 and 6.4 THz at the site, and 3.6 and 5.8 THz across the saddle)", "r²SCAN+rVV10": "1.1e2, 1.3e4, 3.2e6, 6.8e7", "PBEsol": "9.7e1, 1.2e4, 3.1e6, 6.6e7", "RPBE": "1.4e2, 1.6e4, 3.8e6, 7.7e7", "fastest_over_slowest": "1.4, 1.3, 1.2, 1.2"}}, "routes_in_r²SCAN+rVV10": {"barrier for hopping, in the easiest direction": "Routes of this height span the whole plane. On the corrected potential one of them has 1 move, of 2.9 Å, and advances by (-2.9, 0.0) Å."}, "sites_and_saddles_in_r²SCAN+rVV10": {"lowest site": {"place": "a long bridge (the lattice's own site)", "nearest_neighbours_A": "2 Ta at 2.47, 2 Ta at 2.79", "height_over_the_clean_slab's_outermost_atom_A": 1.68, "most_displaced_atom_of_the_slab": "Ta, by 0.12 Å", "adatom's_Bader_charge_e": -0.53, "adatom's_Hirshfeld_moment_muB": 0.0, "change_in_the_work_function_eV": -0.37, "atoms_around_the_adatom_A": "Mo 0.00 0.00 0.00; Ta 1.00 1.41 -1.76; Ta -1.00 -1.41 -1.76; Ta -1.89 1.33 -1.56; Ta 1.89 -1.33 -1.56; Ta 0.00 0.00 -3.99"}, "saddle of the hop": {"energy_over_the_lowest_site_eV": 0.618, "place": "a short bridge", "nearest_neighbours_A": "2 Ta at 2.42", "height_over_the_clean_slab's_outermost_atom_A": 1.82, "most_displaced_atom_of_the_slab": "Ta, by 0.17 Å", "adatom's_Bader_charge_e": -0.41, "adatom's_Hirshfeld_moment_muB": 0.82, "cell's_moment_muB": 0.51, "change_in_the_work_function_eV": -0.39, "adatom's_rough_share_of_the_motion_along_the_path": 0.91, "atoms_around_the_adatom_A": "Mo 0.00 0.00 0.00; Ta 0.51 -1.42 -1.89; Ta -0.53 1.42 -1.89; Ta 2.27 1.25 -1.72; Ta -2.29 -1.25 -1.72; Ta 3.39 -1.36 -1.79; Ta -3.41 1.37 -1.79"}}, "clean_surface": {"work_function_eV": {"r²SCAN+rVV10": 4.99, "PBEsol": 4.88, "RPBE": 4.65}, "top_layer's_d_band_centre_from_the_Fermi_level_eV": {"r²SCAN+rVV10": {"Ta": 1.23}}}, "free_atom": {"moment_muB": {"r²SCAN+rVV10": 6.0, "PBEsol": 6.0, "RPBE": 6.0}}, "run_times": ["r²SCAN+rVV10 relaxation of a bulk metal in the DFT code (1 atoms): 12 s on 8 vCPUs (AMD EPYC).", "r²SCAN+rVV10 relaxation of a clean slab (64 atoms): 846 s on 16 vCPUs (AMD EPYC).", "search for sites and paths on the learned potential PET-MAD-S v1.6.0 (65 atoms): 159 s on 8 vCPUs (AMD EPYC).", "r²SCAN+rVV10 single points that steer the search in the DFT code, 3 runs (65 atoms): 290 to 541 s each on 16 vCPUs (AMD EPYC).", "search for sites and paths on the learned potential PET-OMat-S v1.0.0, corrected to the DFT points so far, 4 runs (65 atoms): 58 to 112 s each on 8 vCPUs (AMD EPYC).", "r²SCAN+rVV10 points that settle a minimum, and its search for lower states, in the DFT code (65 atoms): 1,411 s on 16 vCPUs (AMD EPYC).", "r²SCAN+rVV10 points that settle a saddle, and its search for lower states, in the DFT code (65 atoms): 1,446 s on 16 vCPUs (AMD EPYC).", "r²SCAN+rVV10 single point of a clean slab, with the search for lower states, in the DFT code (64 atoms): 767 s on 16 vCPUs (AMD EPYC).", "r²SCAN+rVV10 states of a free atom in the DFT code (1 atoms): 25 s on 8 vCPUs (AMD EPYC).", "r²SCAN+rVV10 single points for the adatom's vibrations in the DFT code, 2 runs (65 atoms): 307 to 1,101 s each on 16 vCPUs (AMD EPYC).", "PBEsol relaxation of a bulk metal in the DFT code (1 atoms): 8 s on 8 vCPUs (AMD EPYC).", "PBEsol relaxation of a clean slab, 2 runs (64 atoms): 30 to 420 s each on 16 vCPUs (AMD EPYC).", "PBEsol single point of a clean slab, with the search for lower states, in the DFT code (64 atoms): 391 s on 16 vCPUs (AMD EPYC).", "PBEsol states of a free atom in the DFT code (1 atoms): 10 s on 8 vCPUs (AMD EPYC).", "PBEsol points that settle a minimum, and its search for lower states, in the DFT code (65 atoms): 453 s on 16 vCPUs (AMD EPYC).", "PBEsol points that settle a saddle, and its search for lower states, in the DFT code (65 atoms): 675 s on 16 vCPUs (AMD EPYC).", "RPBE relaxation of a bulk metal in the DFT code (1 atoms): 9 s on 8 vCPUs (AMD EPYC).", "RPBE relaxation of a clean slab, 2 runs (64 atoms): 38 to 529 s each on 16 vCPUs (AMD EPYC).", "RPBE single point of a clean slab, with the search for lower states, in the DFT code (64 atoms): 413 s on 16 vCPUs (AMD EPYC).", "RPBE states of a free atom in the DFT code (1 atoms): 9 s on 8 vCPUs (AMD EPYC).", "RPBE points that settle a minimum, and its search for lower states, in the DFT code (65 atoms): 551 s on 16 vCPUs (AMD EPYC).", "RPBE points that settle a saddle, and its search for lower states, in the DFT code (65 atoms): 852 s on 16 vCPUs (AMD EPYC)."]}